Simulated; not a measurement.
{"formula": "NaCrTiO4", "space_group": "Imma", "property": "refractive index and optical absorption", "method": {"name": "r²SCAN+U by independent particles, moved to HSE06's gap, without excitons, local fields, phonons or spin–orbit coupling", "program": "dft", "known_error": "We have no test on magnets, and in our tests on 54 other crystals with direct gaps over 1.2 eV, it missed the refractive index measured below the gap by 3% on average."}, "notes": ["In a magnet one shift for all transitions is crude, and those within an ion's own shell, which colour many such crystals, are missing.", "The onsets share the error of HSE06's gap. In our tests on 44 magnetic insulators of 3d metals, HSE06 missed the measured gap, mostly an edge of absorption, by 0.7 eV on average, and was usually too wide.", "The remaining notes are on the crystal's structure and ground state.", "In our tests on oxides, the gap in r²SCAN with a U missed measured ones by 0.5 eV on average, and was about as often too wide as too narrow.", "r²SCAN+U can choose the wrong magnetic order, or give one to a crystal that really has none."], "values": {"refractive_index_at_long_wavelengths": 2.05, "electronic_permittivity": 4.2, "refractive_index_at_589_nm": 2.11, "refractive_index_at_589_nm_by_polarisation": {"along a": 2.12, "along b": 2.07, "along c": 2.13}, "birefringence_at_long_wavelengths": 0.055, "birefringence_at_589_nm": 0.061, "abbe_number": 23, "onset_of_direct_absorption_at_1_per_μm_eV": 3.78, "onset_above_band_gap_eV": 0.37, "onset_of_direct_absorption_at_10_per_μm_eV": 4.78, "direct_absorption_at_589_nm_per_μm": 0, "efficiency_of_an_ideal_solar_cell_0.5_μm_thick_by_direct_absorption_percent": 0.6}, "structure": {"cell": {"a": 6.062, "b": 6.145, "c": 8.52}, "sites": [["Na", "4e", 0, 0.25, 0.6255], ["Cr", "4a", 0, 0, 0], ["Ti", "4c", 0.25, 0.25, 0.25], ["O", "8h", 0, 0.0409, 0.2365], ["O", "8i", 0.2127, 0.25, 0.0217]], "relaxed_in": "r²SCAN+U (U = 1 eV on Cr and 1.4 eV on Ti)", "starting_structure": "a calculated one from the Alexandria database"}, "ground_state": {"method": "r²SCAN+U", "program": "dft", "energy_above_hull_meV_per_atom": 47, "magnetic_order": "antiferromagnetic"}, "notes_on_the_results": {"notes": ["Every transition is moved up by 1.29 eV, which makes the least direct gap 3.48 eV, as in HSE06. The band gap in HSE06 is 3.41 eV, and without phonons nothing is absorbed between the two.", "The transition across r²SCAN+U's least direct gap is forbidden or nearly so: its Kane energy 2|p|²/m is under 0.01 eV. The first transition at that point whose mean Kane energy is 1 eV or more lies 2.53 eV higher.", "Direct absorption that is under 1 per μm, but can still matter in a thick piece, begins at the least direct gap of 3.48 eV.", "Some polarisation reaches 1 per μm at 3.69 eV, and at 3.90 eV all of them do, a spread of 0.21 eV. By axis, it is first reached at 3.75 eV along a, 3.69 eV along b and 3.90 eV along c. In between, the strongest absorption falls back to 1.1 per μm, at 3.77 eV.", "Up to 10 eV, the mean ε₂, smoothed by 0.1 eV, has peaks of 4.0 at 5.5 eV, 6.1 at 7.1 eV and 8.4 at 8.6 eV."]}, "run_times": {"this_property": ["HSE06 single point with band energies (28 atoms, 24 k-points, bands at 4 k-points, spin-polarised): 36 s on 16 vCPUs (AMD EPYC).", "r²SCAN+U single point with independent-particle optics (28 atoms, 108 k-points, 232 bands, k·p interpolation between the k-points, spin-polarised): 68 s on 16 vCPUs (AMD EPYC).", "r²SCAN+U single point with independent-particle optics (28 atoms, 108 k-points, 1 k-point for the optics, 78 empty bands, spin-polarised): 61 s on 16 vCPUs (Intel Xeon).", "Together these used 44 vCPU-minutes."]}}